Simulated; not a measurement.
{"formula": "TiBe12", "space_group": "I4/mmm", "property": "the elastic constants, and the bulk, shear and Young's moduli", "method": {"name": "small strains, starting from the crystal as relaxed in vdW-DF3-opt2", "program": "VASP 6.6.1", "run_in": "vdW-DF3-opt2", "as_run": ["VASP strained the relaxed crystal, in vdW-DF3-opt2."], "in_general": "The cell is strained slightly along each independent direction, its atoms are relaxed, and the elastic constants are read from the stresses, in the ground state's own method and magnetic order. The moduli are Hill's means for a dense polycrystal at 0 K. They say how a perfect crystal gives at first, and nothing of when it yields or breaks. Our DFT code, VASP or ABINIT gives the forces and stresses, and our own scripts fit the constants to them. Outside our DFT code they also relax the atoms, and they correct VASP's stress for its cutoff."}, "notes": ["VASP strained the relaxed crystal, in vdW-DF3-opt2."], "values": {"bulk_modulus_in_GPa": 129, "shear_modulus_in_GPa": 136, "Young's_modulus_in_GPa": 302}, "structure": {"cell": {"a": 7.298, "c": 4.125}, "sites": [["Ti", "2a", 0, 0, 0], ["Be", "8f", 0.25, 0.25, 0.25], ["Be", "8i", 0.3513, 0, 0], ["Be", "8j", 0.2825, 0.5, 0]], "relaxed_in": "vdW-DF3-opt2", "starting_structure": "a calculated one from the Materials Project"}, "notes_on_the_results": {"notes": ["Elastic constants in GPa (atoms relaxed under strains of about 2%, x along a and y in the plane of a and b): C₁₁ = 357, C₁₂ = 1.1, C₁₃ = 34.5, C₃₃ = 304, C₄₄ = 127, C₆₆ = 117.", "A polycrystal, by Hill's mean: bulk modulus 129 GPa, shear modulus 136 GPa, Young's modulus 302 GPa, Poisson's ratio 0.11."]}, "run_times": {"this_calculation": ["The learned potential PET-OMat, finite-difference Hessian to precondition DFT's relaxation, 4 runs (13 atoms): 8 to 9 s each on 4 vCPUs (AMD EPYC), summing to 35 s.", "VASP, vdW-DF3-opt2 relaxation in a fixed cell for the elastic constants, 4 runs (13 atoms, 14×14×14 k-mesh, 3 steps): 6.6 to 17 min each on 16 vCPUs (AMD EPYC), summing to 49 min.", "Together these used 13 vCPU-hours."]}}